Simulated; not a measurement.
{"formula": "AgSn", "space_group": "Cmcm", "property": "plasma frequency and Fermi velocity", "method": {"name": "r²SCAN", "program": "The DFT code and BoltzTraP2 26.3.1", "known_error": "In our tests on 28 metals, its plasma frequencies missed the measured ones by 13% in the median and were mostly too high, most of all in the magnets Fe and FeSn, at 1.7 and 2.6 times the measured."}, "notes": ["BoltzTraP2 interpolated the bands from 968 irreducible k-points. The sums over the Fermi surface are at 300 K, without spin–orbit coupling. The plasma frequency is Drude's, unscreened. All electrons are taken to have one mean free path λ, which isn't calculated. Correlations that make electrons heavier are left out.", "The remaining notes are on the crystal's structure and ground state.", "r²SCAN puts grey tin, the reference for Sn, about 0.1 eV per atom too far below white tin, the metal (against the real difference in Mehl et al., arXiv:2010.07168). So a metal's formation energy can be about 0.1 eV too high for each Sn atom, as our fit to measured intermetallics also finds, with a wide scatter. That changes its energy above the hull only where elemental Sn is a competing phase."], "caution": "The crystal's structure or ground state is in some doubt; see the notes after the results.", "structure": {"cell": {"a": 3.71, "b": 10.615, "c": 4.499}, "sites": [["Ag", "4c", 0, 0.0841, 0.25], ["Sn", "4c", 0, 0.3561, 0.25]], "relaxed_in": "r²SCAN", "starting_structure": "a calculated one from the Alexandria database"}, "values": {"plasma_frequency_eV": 7.49, "rms_fermi_velocity_1e5_m_per_s": 11.7, "resistivity_times_mean_free_path_1e-16_ohm_m2": 10.6, "lowest_plasma_frequency_eV": 7.17, "highest_plasma_frequency_eV": 8.01, "resistivity_times_mean_free_path_along_best_axis_1e-16_ohm_m2": 9.57, "resistivity_times_mean_free_path_along_worst_axis_1e-16_ohm_m2": 11.5}, "ground_state": {"method": "r²SCAN", "program": "dft", "energy_above_hull_meV_per_atom": 130, "magnetic_order": "none"}, "notes_on_the_results": {"notes": ["The plasma frequency is 8.01 eV along a, 7.28 along c and 7.17 along b, with a root mean square of 7.49. On their own k-mesh, these sums have 0.35 states per eV and atom at the Fermi level.", "The resistivity times λ is 9.57 × 10⁻¹⁶ Ω m² along a, 11.0 along c and 11.5 along b, with a harmonic mean of 10.6.", "The remaining notes are on the crystal's structure and ground state.", "Another structure of this formula, one built by analogy with a form of AuSn, in space group P6_3/mmc, lies 30 meV per atom below the crystal."]}, "run_times": {"this_property": ["r²SCAN single point with band energies, 4 runs (4 atoms, 480 k-points): from 12 s (bands at 156 k-points) to 18 s (bands at 320 k-points) on 4 vCPUs, summing to 63 s.", "r²SCAN single point with band energies (4 atoms, 480 k-points, bands at 968 k-points): 8 s on 16 vCPUs (AMD EPYC).", "BoltzTraP2, band interpolation and Boltzmann transport, 3 runs (4 atoms, 5 bands): from 8 s (156 irreducible k-points) to 15 s (968 irreducible k-points) on 4 vCPUs (AMD EPYC), summing to 33 s.", "Together these used 8.5 vCPU-minutes."]}}